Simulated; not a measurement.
{"formula": "Mg2GeTe4", "space_group": "Pnma", "property": "spin–orbit splittings at the band edges", "method": {"name": "r²SCAN with spin–orbit coupling", "program": "dft", "known_error": "In our tests on 11 semiconductors with no atom heavier than tellurium, r²SCAN's split-off energies were typically 5% under the measured ones (in Carrier and Wei, arXiv:cond-mat/0403409), while its gaps are usually too narrow, and its spin splittings have had only one test against measurement (Sakano et al., arXiv:1205.3005)."}, "notes": ["The bands, and so the gap, were made self-consistent with spin–orbit coupling, with no atom moved.", "The crystal has an inversion, which with time reversal keeps every level twofold, so no band's spins are split.", "Coordinates of k are in the reciprocal axes of the conventional cell.", "The remaining notes are on the crystal's structure and ground state.", "Without spin–orbit coupling, a narrow gap in r²SCAN+rVV10 of a compound of Sb, Te, Hg or Tl can be too wide as well as too narrow.", "With spin–orbit coupling a gap in r²SCAN+rVV10 is usually too narrow, so it needn't be nearer the real one than the gap without."], "caution": "The crystal's structure or ground state is in some doubt; see the notes after the results.", "structure": {"cell": {"a": 14.565, "b": 8.472, "c": 6.865}, "sites": [["Mg", "4a", 0, 0, 0], ["Mg", "4c", 0.232, 0.25, 0.498], ["Ge", "4c", 0.413, 0.25, 0.9084], ["Te", "4c", 0.0746, 0.25, 0.7521], ["Te", "4c", 0.4077, 0.25, 0.282], ["Te", "8d", 0.1695, 0.512, 0.2431]], "relaxed_in": "r²SCAN+rVV10", "starting_structure": "a guess, made by putting other elements into another crystal's structure, and relaxing or resizing it with learned potentials"}, "values": {"r²SCAN_gap_without_the_coupling_eV": 0.71, "r²SCAN_gap_with_the_coupling_eV": 0.53, "valence_top_at": "Γ", "conduction_bottom_at": "near k = (0, 0, 0.31)", "valence_spin_splitting_meV": 0, "valence_spin_splitting_coefficient_α_eV_Å": 0, "conduction_spin_splitting_meV": 0, "conduction_spin_splitting_coefficient_α_eV_Å": 0}, "ground_state": {"method": "r²SCAN+rVV10", "program": "dft", "energy_above_hull_meV_per_atom": 26, "magnetic_order": "none"}, "notes_on_the_results": {"notes": ["Without the coupling, neither edge is a threefold level that lies clear of the other bands, so no split-off energy is given.", "The remaining notes are on the crystal's structure and ground state.", "The ground state's band edges weren't searched for again with spin–orbit coupling, so its gap with that may be too wide."]}, "run_times": {"this_property": ["r²SCAN single point (28 atoms, 12 k-points): 42 s on 4 vCPUs (Intel Xeon).", "r²SCAN single point (28 atoms, 48 k-points): 28 s on 16 vCPUs (Intel Xeon).", "r²SCAN single point with band energies, 2 runs (28 atoms, 36 k-points): 31 s (bands at 12 k-points) and 47 s (bands at 55 k-points) on 16 vCPUs (Intel Xeon).", "r²SCAN+SOC single point with band energies (28 atoms, 16 k-points, with a search for the band edges over many further k-points): 54 s on 16 vCPUs (Intel Xeon).", "Together these used 45 vCPU-minutes."]}}